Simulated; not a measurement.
{"film": "amorphous In–Ga–Zn oxide (In:Ga:Zn = 3:1:2)", "defect": "an oxygen vacancy", "method": "Plane-wave PAW DFT in VASP 6.6.1, with the potentials In_d, Ga_d_GW, Zn, O and H, at 450 eV, in a periodic amorphous cell of about 72 metal atoms, made self-consistent at the one k-point (¼, ¼, ¼). Each run begins with a rough one in PBEsol, which in a charged cell gives a BRMIX warning, as it starts from neutral atoms. Every run is a single point at a structure that r²SCAN relaxed in our DFT code, in a cell that a learned potential had quenched. A defect's structure is a minimum from a search about one site. It needn't be the lowest there, nor its charge the stable one. The cell has one defect for about 100 O, and a uniform background cancels any charge. Its O are matched to the perfect film's by the least movement, which also names any vacant site, and a distance from the defect is from the nearest of that site and its H. The O K edge is the absorption of X-rays by one O's 1s electron, in the dipole approximation, as the mean of three polarisations. The cell is made self-consistent, without spin, with a whole 1s electron or half of one taken from that O and from the cell, in the meta-GGA r²SCAN or LAK. With that density held, the empty levels are found at four special k-points. A line's energy is its level, plus the cost in total energy of the whole hole in the same functional, plus one constant for each method, which puts crystalline ZnO's highest peak at 537.6 eV, the median of seven published spectra, which span 1.1 eV. Lines are Gaussians, 1 eV wide at half height, and there are no vibrations or excitations of a second electron. Everything is for 528 to 548 eV. The edge is where the cross-section first reaches 0.25 Mb, the mean energy is weighted by it, and a peak is a maximum that stands out by 3% of the highest. An initial-state shift is the depth of r²SCAN's 1s level with no hole, less the mean in the perfect cell. For that, the levels of the half of the atoms that lie furthest from the defect are aligned with the perfect cell's. The O is the hydroxyl's, or at a vacancy the one within 4 Å whose level the vacancy changes most, up or down. It's compared with the O at the same site of the perfect film. A film's spectrum would be the mean over all its O. The initial-state shifts aren't corrected for the charged defect's periodic images or background. In, Ga and Zn count as bonded to O within 2.65, 2.35 and 2.5 Å, and to H within 2.45, 2.2 and 2.25, and H to O within 1.3.", "film's_making": "The film is modelled by 7 cubic, periodic and stoichiometric cells of 168 atoms, with no surface and no hydrogen of their own. A learned potential cooled each from a melt, at 10 K/ps from 1,900 to 700 K, at no pressure. 1 more of this film's cells was dropped for beginning to crystallise. r²SCAN relaxed the cells to zero pressure, though a cube keeps a shear stress of about 1 GPa, and aged them: it put a vacancy (neutral, and +2) or a proton at each O, or a hydride beside each metal atom, relaxed, undid that and relaxed again, and kept any form that was over 0.04 eV lower with no O–O or metal–metal bond. A wider search can still find lower ones. A sputtered or ALD film isn't made so, and its structure may differ.", "known_errors": "At three sites in r²SCAN with a whole hole, a 3×3×3 mesh in place of the four k-points changed the cross-section by 1% on average, and moved the edge and peaks by at most 0.1 eV, though a faint peak can come or go. No larger cell was tried, and no second code has repeated a spectrum.", "lab_check": "Six measured peaks of crystalline β-Ga₂O₃, In₂O₃ and Mg(OH)₂ were compared with our nearest ones. On the scale that we had fixed beforehand, from the highest peaks of ZnO and MgO, r²SCAN's with a whole hole were 1.0 eV off on average, or 30% of the peaks' spacing, which misses our bar of 15%. That matched different peaks of MgO, so after seeing the spectra we set the scale here on ZnO alone. On it the miss is 0.5 eV (15%) with a whole hole in either functional, which is no fresh test. Half a hole does as well on the oxides, but gives no separate first peak in the hydroxide. The heights weren't checked, and we found no measured spectrum of a film like these or of a defect.", "series": "O K edges: oxygen vacancies in amorphous In–Ga–Zn oxide (In:Ga:Zn = 3:1:2)", "cell": {"name": "cell 2, site 143", "atoms_with_no_defect": "In36 Ga12 Zn24 O96", "side_Å": 12.87, "film's_density_g/cm³": 6.19}, "charge": "+2", "metals_about_the_vacant_site_in_the_perfect_film": "In3Zn", "atoms_within_4_Å_of_the_defect_or_described_below,_by_their_numbers_in_this_cell,_xyz_in_Å": "the vacant site: 0.00 0.00 0.00; Zn 71: 0.77 -0.67 -1.59; O 117: -0.95 -1.28 -1.25; O 109: -1.06 -0.53 1.96; In 22: -0.59 2.14 -0.72; O 88: 0.29 2.08 1.18; In 32: 0.84 0.33 2.25; In 26: -1.18 -2.27 0.61; O 80: 0.35 1.12 -2.37; O 118: 0.98 -2.37 0.68; O 72: 2.66 0.87 1.19; O 94: 2.64 -0.65 -1.51; O 123: -2.57 2.02 0.11; In 33: -2.97 0.42 1.65; O 82: -3.22 -1.29 0.35; In 28: -2.87 -0.92 -1.95; Zn 65: 2.13 2.79 1.50; O 150: 1.17 -1.47 3.39; Zn 49: 2.04 -3.30 -0.56; In 29: 3.72 1.06 -0.78", "about_this_form": ["The film doesn't go back once this defect is undone, so its changes include a lasting rearrangement."], "O": "atom 150", "is": "the most changed O within 4 Å", "neighbours_(and_how_many_O_each_metal_has)": "Ga at 1.83 Å (4 O), Zn at 1.98 Å (4 O), In at 2.16 Å (5 O), In at 2.57 Å (5 O)", "from_the_defect_Å": 3.87, "in_the_perfect_film": "Ga at 1.84 Å (4 O), Zn at 1.94 Å (4 O), In at 2.13 Å (6 O)", "moved_from_there_Å": 0.47, "initial-state_shift_in_r²SCAN_eV": 0.35, "of_which_the_change_from_the_perfect_film_eV": 0.59, "absorption_in_the_perfect_film": {"cross-section_in_Mb_at_every_0.5_eV_from_528_eV": {"r²SCAN, whole hole": "0.00 0.00 0.00 0.00 0.00 0.01 0.04 0.10 0.19 0.37 0.61 0.87 1.11 1.07 0.84 0.67 0.67 0.87 0.95 0.88 0.75 0.62 0.54 0.55 0.60 0.60 0.58 0.54 0.45 0.38 0.36 0.37 0.34 0.31 0.29 0.26 0.27 0.29 0.30 0.30 0.30", "r²SCAN, half a hole": "0.00 0.00 0.00 0.00 0.02 0.04 0.08 0.13 0.21 0.32 0.46 0.65 0.90 1.09 1.10 0.85 0.80 0.95 1.03 0.98 0.90 0.80 0.74 0.75 0.78 0.81 0.80 0.70 0.56 0.50 0.49 0.45 0.41 0.38 0.33 0.32 0.34 0.34 0.33 0.32 0.34", "LAK, whole hole": "0.00 0.00 0.00 0.00 0.00 0.01 0.05 0.11 0.21 0.39 0.63 0.88 1.09 1.04 0.81 0.65 0.65 0.85 0.93 0.84 0.71 0.59 0.52 0.53 0.57 0.57 0.56 0.52 0.45 0.37 0.35 0.36 0.34 0.31 0.28 0.26 0.27 0.29 0.29 0.29 0.30"}, "peaks_in_eV_(and_Mb)": {"r²SCAN, whole hole": "534.2 (1.14), 536.9 (0.95), 540.3 (0.60)", "r²SCAN, half a hole": "534.7 (1.13), 537.0 (1.03), 540.7 (0.81)", "LAK, whole hole": "534.1 (1.11), 536.9 (0.93), 540.2 (0.57)"}, "edge_eV": {"r²SCAN, whole hole": 532.2, "r²SCAN, half a hole": 532.18, "LAK, whole hole": 532.14}, "mean_energy_eV": {"r²SCAN, whole hole": 538.42, "r²SCAN, half a hole": 538.75, "LAK, whole hole": 538.37}}, "absorption_with_the_defect": {"cross-section_in_Mb_at_every_0.5_eV_from_528_eV": {"r²SCAN, whole hole": "0.00 0.00 0.00 0.00 0.00 0.01 0.03 0.11 0.27 0.50 0.70 0.73 0.77 0.88 0.89 0.88 0.83 0.80 0.86 0.88 0.85 0.73 0.57 0.50 0.53 0.56 0.58 0.57 0.52 0.43 0.35 0.32 0.30 0.28 0.27 0.27 0.29 0.31 0.32 0.34 0.34", "r²SCAN, half a hole": "0.00 0.00 0.00 0.00 0.01 0.03 0.09 0.17 0.32 0.52 0.63 0.63 0.63 0.74 0.97 1.06 0.94 0.91 0.94 1.02 1.03 0.92 0.77 0.70 0.70 0.74 0.77 0.76 0.65 0.54 0.46 0.41 0.37 0.34 0.32 0.33 0.35 0.37 0.38 0.37 0.35", "LAK, whole hole": "0.00 0.00 0.00 0.00 0.00 0.01 0.04 0.13 0.31 0.54 0.70 0.71 0.75 0.87 0.87 0.84 0.79 0.78 0.83 0.85 0.83 0.70 0.54 0.47 0.49 0.52 0.56 0.56 0.52 0.42 0.34 0.32 0.30 0.28 0.27 0.28 0.29 0.31 0.32 0.34 0.33"}, "peaks_in_eV_(and_Mb)": {"r²SCAN, whole hole": "534.8 (0.90), 537.5 (0.88), 541.1 (0.58)", "r²SCAN, half a hole": "535.4 (1.06), 537.8 (1.04), 541.2 (0.77), 547.2 (0.38)", "LAK, whole hole": "534.7 (0.88), 537.6 (0.85), 541.3 (0.57)"}, "edge_eV": {"r²SCAN, whole hole": 531.95, "r²SCAN, half a hole": 531.79, "LAK, whole hole": 531.86}, "mean_energy_eV": {"r²SCAN, whole hole": 538.47, "r²SCAN, half a hole": 538.75, "LAK, whole hole": 538.44}}, "change_from_the_perfect_film_eV": {"edge": {"r²SCAN, whole hole": -0.25, "r²SCAN, half a hole": -0.39, "LAK, whole hole": -0.28}, "mean energy": {"r²SCAN, whole hole": 0.05, "r²SCAN, half a hole": -0.01, "LAK, whole hole": 0.07}}, "run_times": ["r²SCAN ground state, with core levels and field gradients, in VASP, 2 runs (167 to 168 atoms): 549 to 874 s each on 16 vCPUs (AMD EPYC).", "r²SCAN single point with a core hole, and its absorption at that density, in VASP, 2 runs (167 to 168 atoms): 2,006 to 2,708 s each on 16 vCPUs (Intel Xeon).", "r²SCAN single point with half a core hole, and its absorption at that density, in VASP, 2 runs (167 to 168 atoms): 1,479 to 2,719 s each on 16 vCPUs (AMD EPYC).", "LAK single point with a core hole, and its absorption at that density, in VASP, 2 runs (167 to 168 atoms): 1,905 to 2,308 s each on 16 vCPUs (Intel Xeon).", "LAK ground state, with core levels and field gradients, in VASP, 2 runs (167 to 168 atoms): 529 to 531 s each on 16 vCPUs (AMD EPYC)."]}